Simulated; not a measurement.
{"molecule": "SbO2(OH)", "what": "The cross section and rate for the ionisation of hydroxodioxoantimony by electrons, with its polarisability, in the gas", "formula": "HO3Sb", "ligands": {"OH": "hydroxo"}, "about": "Each species is calculated as one molecule in vacuum, in its lowest form found. Molecules are chosen to fill series, and some have never been made.", "series": ["The ions of MO2(OH), in the gas", "The ions of SbO2X, in the gas", "The ions of SbOₙ(OH), in the gas"], "method": {"structure": "The lowest form found of the neutral, a singlet, from starts that the learned potential OrbMol-v2 proposed. It was relaxed in ωB97X-D3(BJ), in PySCF.", "cross_section": "The binary-encounter-Bethe (BEB) model of Kim and Rudd (Phys. Rev. A 50, 3954), a formula with no fitted constant, on the binding and kinetic energies of Hartree–Fock orbitals from PySCF 2.15.1. Those are in def2-TZVP. The level with the largest share (47%) of the orbital that ωB97X-D3(BJ)'s ion lacks is moved to ωB97M-V's vertical ionisation energy, as is any that lies above that, and the others keep Hartree–Fock's energies, which are often too deep. The rates depend strongly on those levels, so they're rougher than the peak. It's the total over all the ions that a collision gives, but leaves out excitation followed by autoionisation. Orbitals of like energies are listed together. Atoms beyond Ne have that basis uncontracted, and SBKJC core potentials, after Huo and Kim (Chem. Phys. Lett. 319, 576). Ionisation from those cores is left out.", "on_G₀W₀'s_levels": "The same sum, on ωB97X-D3(BJ)'s orbitals in that basis, with their binding energies from PySCF's G₀W₀ (density-fitted, by analytic continuation), and with no level moved. Each estimates a band of the photoelectron spectrum, without spin–orbit coupling, though beyond about 20 eV a real band often breaks up into satellites. Levels that DFT puts deeper than 40 eV only keep DFT's energies, and are marked so. A level's make-up is Löwdin's, in the free atoms' orbitals.", "dipole_and_polarisability": "ωB97M-V without its VV10 term, in PySCF, with all electrons in x2c-TZVPPall and diffuse functions. The polarisability is the electronic part alone, from the dipole in small static fields."}, "checks_against_measurements": ["On 13 measured peak cross sections of main-group molecules (etchants, CO2 and halides of Si, Ga, Ge and Sn), BEB on Hartree–Fock's levels is off by a mean of 1.54 Å² (20.6%), and it misses the limits that were set beforehand (20% in values, 50% in their differences, and 85% of those with the right sign). Its mean signed error is -9.8%, and its largest is 3.71 Å². Its differences between related molecules are 38% off, and 10 of the 11 that are clearly not zero have the right sign. On those 13, BEB on G₀W₀'s levels is off by 22.7%, and misses the limits too. On 7 more (alcohols, oxides of nitrogen and C2H2), which are too few to judge, the two are off by 12.5% and 20.6%, or 16.1% and 19.5% with a rough value for SiMe4.", "The rates, and the cross sections away from the peak, aren't checked.", "On 240 measured photoelectron bands up to 20 eV, of 50 small closed-shell molecules with no metal (matched in order), G₀W₀ is off by a mean of 0.24 eV (1.6%) and at most 1.0 eV, which passes the limit of 3% that was set beforehand. On 58 measured first bands of closed shells, many with heavy atoms, G₀W₀ is off by a mean of 0.15 eV (1.3%) and at most 0.5 eV, which passes the limit of 3% that was set beforehand. Radicals' aren't checked.", "On 16 measured polarisabilities (of hydrides, halides, three metallocenes and OsO4), ωB97M-V is off by a mean of 0.31 Å³ (3.6%), which passes the limit of 6% that was set beforehand, as do its trends. It had no case like this one, so this counts as unchecked."], "vertical_ionisation_energy_eV": {"ωB97M-V": 11.35, "PBE0-D3(BJ)": 11.22, "r²SCAN-D4": 11.09, "B2GP-PLYP-D3(BJ)": 11.48, "CCSD(T)": 11.45}, "Hartree–Fock_orbitals_[binding_eV,kinetic_eV,electrons]": [[13.0, 56.6, 2], [13.3, 59.1, 2], [13.5, 59.9, 2, "moved to the ionisation energy"], [14.2, 53.8, 4], [16.0, 51.2, 4], [18.3, 51.3, 2], [21.0, 43.4, 2], [34.6, 72.9, 4], [37.7, 70.0, 2], [560.4, 794.7, 6]], "BEB_cross_section_Å²": {"12 eV": 0.0417, "15 eV": 0.49, "20 eV": 1.97, "30 eV": 4.44, "50 eV": 6.78, "70 eV": 7.57, "100 eV": 7.71, "200 eV": 6.55, "500 eV": 4.05, "1000 eV": 2.51}, "its_peak": {"eV": 90, "Å²": 7.74}, "BEB_rate_coefficient_for_Maxwellian_electrons_m³_per_s": {"kT = 2 eV": {"value": 7.1e-17, "with_the_methods'_highest_and_lowest_ionisation_energies": [6.8e-17, 7.6e-17]}, "kT = 3 eV": {"value": 8.1e-16, "with_the_methods'_highest_and_lowest_ionisation_energies": [7.9e-16, 8.4e-16]}, "kT = 5 eV": {"value": 6.8e-15, "with_the_methods'_highest_and_lowest_ionisation_energies": [6.7e-15, 7e-15]}, "kT = 10 eV": {"value": 4.3e-14, "with_the_methods'_highest_and_lowest_ionisation_energies": [4.3e-14, 4.3e-14]}}, "on_G₀W₀'s_levels": {"G₀W₀_levels_[binding_eV,kinetic_eV,electrons,make-up]": [[11.6, 60.1, 4, "98% O 2p"], [11.9, 60.5, 2, "95% O 2p"], [12.6, 55.8, 2, "90% O 2p"], [13.3, 58.7, 2, "86% O 2p"], [14.2, 47.1, 2, "77% O 2p, 22% Sb 5p"], [14.5, 52.9, 2, "80% O 2p"], [16.6, 52.9, 2, "63% O 2p"], [19.4, 44.6, 2, "58% O 2p, 20% Sb 5s"], [29.1, 72.8, 4, "79% O 2s"], [32.4, 69.4, 2, "72% O 2s"], [523.8, 793.9, 6, "100% O 1s", "DFT's"]], "BEB_cross_section_Å²": {"12 eV": 0.0515, "15 eV": 0.88, "20 eV": 2.72, "30 eV": 5.44, "50 eV": 8.0, "70 eV": 8.78, "100 eV": 8.85, "200 eV": 7.41, "500 eV": 4.54, "1000 eV": 2.8}, "its_peak": {"eV": 86, "Å²": 8.91}, "BEB_rate_coefficient_for_Maxwellian_electrons_m³_per_s": {"kT = 2 eV": 1.2e-16, "kT = 3 eV": 1.2e-15, "kT = 5 eV": 9.3e-15, "kT = 10 eV": 5.4e-14}, "agreement": "Its first level, at 11.56 eV, is 2% above ωB97M-V's vertical ionisation energy. Its peak is 15% above that on Hartree–Fock's levels, and its rate at kT = 3 eV is 50% above theirs."}, "in_ωB97M-V": {"dipole_moment_D": 2.24, "mean_polarisability_Å³": 7.09}, "atoms_in_ωB97X-D3(BJ)_Å": "Sb 0.000 0.000 0.000; O -0.325 -0.184 -1.744; O -0.627 0.847 1.446; O 1.520 -1.055 0.499; H 1.705 -0.965 1.443", "run_times": ["ωB97X-D3(BJ) relaxations of a neutral species, with its vibrations, and its single points in four functionals and with spin–orbit coupling, and its ions at that structure, its Hartree–Fock orbitals and its dipole in small fields, in PySCF (5 atoms): 255 s on 4 vCPUs (AMD EPYC).", "ωB97X-D3(BJ) single points of a neutral and its cation, with the neutral's Hartree–Fock orbitals and G0W0 levels, in PySCF (5 atoms): 46 s on 4 vCPUs (AMD EPYC)."]}